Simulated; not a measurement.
{"formula": "TiTa2Te6", "space_group": "C2/m", "property": "orbital make-up of the electronic states", "method": {"name": "r²SCAN+rVV10, with Löwdin's projections of the states", "program": "our DFT code", "known_error": "In our tests on 61 crystals, our DFT code and VASP agreed within 0.05 eV on a centre and 1 point on a share nine times in ten, but another choice of orbitals often changes a share by 10 to 60% of itself, and typically moves a centre by 0.1 eV, or by 0.3 for an early metal's d and 0.7 for a metal's p."}, "notes": ["Our DFT code projects the states on free atoms' orbitals, made orthogonal by Löwdin's method, and our own script averages over energy, so counts and shares are approximate.", "A shell's centre is the mean energy of the middle 80% of its filled states, over all its element's atoms, and its marks are the means around their 10% and 90% points. Its count includes its share of the bonds, so a formally empty shell has one too.", "Energies are from the Fermi level, and states are counted down to −17 eV. A shell may have gaps between its marks, so its centre is a mean and needn't be a level. Weight in a distant band can pull a mark far out, and the centre too.", "Densities of states are of both spins, and are converged to about 5%, except beside narrow peaks and in dips. Those at the Fermi level are averaged over about 0.1 eV, so beside a steep edge they take in its tail.", "The rest of the states lies in shells that aren't named, such as most elements' outer s, or in no orbital, as between the atoms. Most metals' empty p shells aren't projected on, so their neighbours' counts and shares take in part of that weight.", "These states are calculated without spin–orbit coupling, which would split Ta 5d and Te 5p."], "caution": "The crystal's structure or ground state is in some doubt; see the notes after the results.", "structure": {"cell": {"a": 17.566, "b": 3.709, "c": 8.203, "beta": 110.83}, "sites": [["Ti", "2a", 0, 0, 0], ["Ta", "4i", 0.3271, 0, 0.6538], ["Te", "4i", 0.1617, 0, 0.5902], ["Te", "4i", 0.1676, 0, 0.086], ["Te", "4i", 0.4989, 0, 0.7512]], "relaxed_in": "r²SCAN+rVV10", "starting_structure": "a calculated one from the Alexandria database"}, "values": {"filled_shells": {"Ti 3d": {"electrons_per_atom": 2.8, "centre_eV": -2.33, "lower_mark_eV": -5.9, "upper_mark_eV": -0.5}, "Ta 5d": {"electrons_per_atom": 4.1, "centre_eV": -2.76, "lower_mark_eV": null, "upper_mark_eV": -0.4}, "Te 5s": {"electrons_per_atom": 1.8, "centre_eV": -11.47, "lower_mark_eV": -12.4, "upper_mark_eV": -7.7}, "Te 5p": {"electrons_per_atom": 4.3, "centre_eV": -3.1, "lower_mark_eV": -5.1, "upper_mark_eV": -1.2}}, "states_at_the_fermi_level_per_eV_per_atom": 0.61, "mean_states_per_eV_per_atom_in_ranges_from_the_fermi_level": {"−1.5 to 0 eV": 0.47, "−0.3 to 0 eV": 0.54, "0 to 0.3 eV": 0.63, "0 to 1.5 eV": 0.7}, "shares_at_the_fermi_level_percent": {"Ta 5d": 53, "Te 5p": 26, "Ti 3d": 16, "Te 5s": 1, "the rest": 3}, "states_at_the_fermi_level_per_eV_per_atom_of_its_element": {"Ti 3d": 0.89, "Ta 5d": 1.45, "Te 5s": 0.007, "Te 5p": 0.24}}, "ground_state": {"method": "r²SCAN+rVV10", "program": "our DFT code", "energy_above_hull_meV_per_atom": 30, "magnetic_order": "antiferromagnetic", "kind_of_order_is_decided_in_this_method": false}, "notes_on_the_results": {"notes": ["Part of Ta 5d lies far down, among the s bands, which pull its lower mark down to −7.4 eV, so that isn't given as a value.", "Within 1.5 eV of the Fermi level the density of states, per eV and atom and averaged over about 0.1 eV, is highest (1.22) at +1.20 eV. Within 1.5 eV of the Fermi level it is lowest (0.34) at +0.55 eV.", "The remaining notes are on the crystal's structure and ground state.", "The magnetic order is undecided, since the lowest states are too close to rank with confidence. DFT often gives a metal weak moments that the real one lacks, so this one's may not be real."]}, "run_times": {"this_property": ["Our DFT code, r²SCAN+rVV10 single point with density of states, 2 runs (18 atoms, 18×18×18 k-mesh for the density of states, spin-polarised): 18 min (10×10×10 k-mesh) and 58 min (15×15×15 k-mesh) on 32 vCPUs."]}}